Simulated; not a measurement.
{"formula": "La2Ag2O5", "space_group": "C2/m", "property": "band gap", "method": {"name": "HSE06, without phonons or spin–orbit coupling", "program": "dft", "known_error": "In our tests HSE06 closed several narrow gaps, of up to 0.3 eV, and an optical one of 0.75 eV. A zero can also be false where the real crystal has a lower symmetry."}, "notes": ["The calculation keeps the crystal's symmetry, so it could miss a gap that needs orbitals or charges to order, or atoms to pair."], "caution": "The crystal's structure or ground state is in some doubt; see the notes after the results.", "structure": {"cell": {"a": 13.17, "b": 4.243, "c": 5.233, "beta": 110.7}, "sites": [["Ag", "4i", 0.1056, 0, 0.4029], ["La", "4i", 0.3811, 0, 0.0996], ["O", "2a", 0, 0, 0], ["O", "4i", 0.1931, 0, 0.8234], ["O", "4i", 0.4089, 0, 0.6221]], "relaxed_in": "r²SCAN", "starting_structure": "a calculated one from the Alexandria database"}, "values": {"band_gap_eV": 0.0}, "ground_state": {"method": "r²SCAN", "program": "dft", "energy_above_hull_meV_per_atom": 63, "band_gap_eV": 0.0, "magnetic_order": "none"}, "notes_on_the_results": {"notes": ["The remaining notes are on the crystal's structure and ground state.", "By the formula's charges, there are holes on its Ag or its anions, which r²SCAN may spread too far. So the real crystal may have moments or a gap, as most other salts with such holes do in our calculations."]}, "run_times": {"this_property": ["HSE06 single point with band energies (9 atoms, 135 k-points, bands at 7 k-points): 21 s on 16 vCPUs (AMD EPYC).", "HSE06 single point (9 atoms, 135 k-points): 18 s on 16 vCPUs (AMD EPYC).", "Together these used 10 vCPU-minutes."]}}